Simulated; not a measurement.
{"step": "CH3OH* → CH2OH* + H*", "covered_by": "Br*, 7 in the cell, or 6.3 a nm²", "face": "Mo(321)", "about": "Part of a network of reactions for the thermal atomic layer deposition of Mo on itself. The slab was cut from the crystal at rev-vdW-DF2's lattice (a = 3.149 Å), and is 8.2 Å thick, with its lowest 45% of atoms held. It has narrow (110) terraces, between close-packed steps. In rev-vdW-DF2's tests of this slab with Cl, CO and an adatom, a finer k-mesh than the energies' moved an energy of adsorption by up to 0.02 eV (0.9%), a wider cell (where the site was the same) by 0.010 eV (0.5%), and more held layers by 0.007 eV (0.4%), where the percentages are of those energies' mean size.", "method": "Plane-wave PAW DFT in our DFT code. rev-vdW-DF2 made the structures and vibrations, from starts that learned potentials proposed, and r²SCAN+rVV10, optB88-vdW and RPBE are single points on those structures. optB88-vdW is close kin to rev-vdW-DF2, so their agreement shows little. RPBE has no dispersion, so it binds large fragments too weakly, to the slab and to each other. A star marks what is adsorbed. Energies are electronic, with no zero-point energy unless they say so. PET-MAD ran with D3 dispersion. The slab is Mo66, with its lowest 30 atoms held, in a cell of 1.11 nm² by 25 Å, with a dipole correction. Its k-mesh is 2×2 shifted for structures and 3×3 for energies, which are extrapolated from a Gaussian smearing of 0.2 eV. Each energy had a search for lower electronic states. rev-vdW-DF2's also tested for a magnet, and the other methods have spin only where it found one. In a bond or a structure the slab's atoms are marked (s) and the layer's (l), and z is from the slab's highest atom under the layer alone. Atoms count as bonded within 1.22 times the sum of their covalent radii plus 0.1 Å, and hollows of different stacking aren't told apart. Wavenumbers are with the slab held still, so by the reduced mass the stretch of a bond to one of its atoms is too low, by up to about half where that atom is much the lighter. The layer is held still too, so the stretch of a heavy atom's bond to one of its light atoms can be several times too low. The layer's copies are spectators, and whatever the equation names is added to them. Every structure has that same count, which stay whole on the slab but are arranged anew, and its energy is taken against the layer alone, as its own search arranged it, which needn't be the lowest way. What is added can squeeze the spectators into the rest of a small cell, which can cost more than on a wide face at this coverage. Only a metal atom that is added, bare or in a complex, may bond to spectators, and not if one of its ligands is their like. Any other bond to one counts as another species, and so as another step. Whether such a layer would form, or last at a process's temperature, isn't tested here. Each reactant and product is at its lowest found, in a cell of its own with the whole layer.", "the_layer_alone_in_rev-vdW-DF2": {"copies_by_their_bonds": {"Br to 3 Mo": 4, "Br to 2 Mo": 3}}, "search": "The learned potential PET-MAD began 18 scans and 40 guesses with the bonds half made, tried tops in 64 further arrangements of the spectators, and refined the lowest. DFT tried 3 of its lowest paths, and a lower one may exist. Moves between sites, of the spectators too, are taken to be faster than the step.", "known_errors": ["Against 15 barriers of small molecules on Ru, Rh, Ir and NiAl, derived from measurements (three are those of functionals that match molecular beams, one of them RPBE), the mean absolute error was 0.41 eV (46% of the mean size) in rev-vdW-DF2, 0.50 (55%) in r²SCAN+rVV10, 0.35 (39%) in optB88-vdW and 0.16 (18%) in RPBE. On average rev-vdW-DF2 put the 7 from the gas 0.56 eV (77%) too low, the 5 splittings on the surface 0.29 eV (31%) too low and the 3 recombinations 0.28 eV (22%) too high. In rev-vdW-DF2, 29 differences between them of over 0.2 eV (0.87 on average) were 58% off, and 86% had the right sign. So rev-vdW-DF2 missed our pass mark (0.2 eV and 25%, with differences under 50% off and 85% right in sign). RPBE met it. Trends between faces are barely tested. No measured case had a halogen, a precursor or a large ligand, or was on Mo or a silicide.", "That check is of clean faces. Among spectators only two values were checked, water's binding among O on Ru and CO's barrier to burning among O on Rh (with 0.44 of a layer, against the measured 0.5), and the mean absolute error was 0.18 eV (20% of the mean size) in rev-vdW-DF2, 0.33 (37%) in r²SCAN+rVV10, 0.18 (21%) in optB88-vdW and 0.27 (30%) in RPBE. These are too few for a pass.", "A lower arrangement may exist. A fragment that is no step's reactant has seldom had such a start.", "Of 161 random states and tops on covered faces, a search twice as long from another seed found one lower by over 0.1 eV for 29 (18%), by 1.12 eV at most, and only a higher one for 25. It found one for 1 of the 2 that had none.", "In 14 random cases with no spin in the narrower cells, VASP's r²SCAN+rVV10 gave the saddles' heights over their two ends within 0.008 eV of this program's on average (1.0% of their mean size), and 0.04 eV at worst."], "outcome": "The top is a saddle that was converged on DFT's forces, with a negative curvature along its mode. DFT relaxations from its two sides gave the structures before and after it. Those could stop at 0.05 eV/Å, so either may be a shelf and no true minimum.", "top_above_the_reactants_eV": {"covered": {"rev-vdW-DF2": 1.06, "r²SCAN+rVV10": 1.15, "optB88-vdW": 1.14, "RPBE": 1.13, "range": "0.09 eV, 8% of their mean size (0.09 eV without RPBE)"}, "clean": {"rev-vdW-DF2": 0.67, "r²SCAN+rVV10": 0.69, "optB88-vdW": 0.75, "RPBE": 0.83}}, "top_above_the_free_molecule_eV": {"covered": {"rev-vdW-DF2": 0.29, "r²SCAN+rVV10": 0.2, "optB88-vdW": 0.33, "RPBE": 1.19, "range": "0.99 eV, 197% of their mean size (0.13 eV without RPBE)", "signs": "agree"}, "clean": {"rev-vdW-DF2": -0.37, "r²SCAN+rVV10": -0.5, "optB88-vdW": -0.3, "RPBE": 0.38}}, "top_above_the_products_eV": {"covered": {"rev-vdW-DF2": 0.97, "r²SCAN+rVV10": 1.13, "optB88-vdW": 0.96, "RPBE": 0.81, "range": "0.32 eV, 33% of their mean size (0.17 eV without RPBE)"}, "clean": {"rev-vdW-DF2": 1.27, "r²SCAN+rVV10": 1.43, "optB88-vdW": 1.32, "RPBE": 1.37}}, "reaction_energy_eV": {"covered": {"rev-vdW-DF2": 0.08, "r²SCAN+rVV10": 0.01, "optB88-vdW": 0.18, "RPBE": 0.31, "range": "0.30 eV, 207% of their mean size (0.17 eV without RPBE)", "signs": "too near zero to tell"}, "clean": {"rev-vdW-DF2": -0.6, "r²SCAN+rVV10": -0.74, "optB88-vdW": -0.57, "RPBE": -0.54}}, "rise_of_the_top_from_the_clean_face_eV": {"rev-vdW-DF2": 0.66, "r²SCAN+rVV10": 0.7, "optB88-vdW": 0.63, "RPBE": 0.81, "range": "0.18 eV, 26% of their mean size (0.07 eV without RPBE)", "signs": "agree"}, "rates": {"about": "By transition-state theory, at kT/h over the highest in free energy of the top and the two sides, with no tunnelling, diffusion or count of equivalent paths. Where two fragments meet, a constant is per site, and is to be multiplied by both coverages. The adsorbate's atoms vibrate harmonically on a rigid slab, with imaginary modes and those under 50 cm⁻¹ raised to that, which understates the entropy of what is loosely bound. They leave out the layer's own vibrations and the entropy of its arrangements.", "°C": [200, 300, 400], "forward": {"rev-vdW-DF2_zero_point_change_to_the_top_eV": -0.15, "rev-vdW-DF2_prefactor_over_the_top_at_300_°C_per_s": "3.8e+12", "log10_rate_constant_per_s": {"rev-vdW-DF2": [2.9, 4.7, 5.9], "r²SCAN+rVV10": [2.0, 3.9, 5.2], "optB88-vdW": [2.1, 3.9, 5.3], "RPBE": [2.2, 4.0, 5.4], "range": [0.9, 0.8, 0.7], "range_without_RPBE": [0.9, 0.8, 0.7]}}, "backward": {"rev-vdW-DF2_zero_point_change_to_the_top_eV": -0.04, "rev-vdW-DF2_prefactor_over_the_top_at_300_°C_per_s": "2.0e+13", "log10_rate_constant_per_s": {"rev-vdW-DF2": [3.2, 5.1, 6.3], "r²SCAN+rVV10": [1.5, 3.6, 5.1], "optB88-vdW": [3.4, 5.2, 6.4], "RPBE": [4.9, 6.5, 7.5], "range": [3.4, 2.9, 2.4], "range_without_RPBE": [1.9, 1.6, 1.3]}}, "from_the_gas": {"about": "Of an ideal gas that is trapped at every collision, and then either leaves or takes this step, on 15 sites a nm². It assumes a free way to where the path begins, which may be a ready hole in the layer, so the real chance may be orders of magnitude lower.", "collisions_per_site_and_s_at_10_Pa": [14000.0, 13000.0, 12000.0], "log10_chance_per_collision_if_the_way_in_is_free": {"rev-vdW-DF2": [-6.5, -6.1, -5.7], "r²SCAN+rVV10": [-5.6, -5.3, -5.1], "optB88-vdW": [-7.0, -6.4, -6.0], "RPBE": [-16.2, -14.0, -12.5], "range": [10.6, 8.7, 7.4], "range_without_RPBE": [1.4, 1.1, 0.9]}}}, "in_rev-vdW-DF2": {"apart": {"CH3OH*": "O to 2 Mo", "CH2OH*": "C to 2 Mo; O to 1 Mo", "H*": "H to 3 Mo"}, "along_the_path": {"before": {"eV_against_the_top_on_the_structures_mesh": -0.93, "parting_C1–H4_Å": 1.09, "bonded": "O to 1 Mo"}, "top": {"eV_against_the_top_on_the_structures_mesh": 0.0, "parting_C1–H4_Å": 1.52, "bonded": "C to 1 Mo; H to 1 Mo; O to 1 Mo"}, "after": {"eV_against_the_top_on_the_structures_mesh": -0.52, "parting_C1–H4_Å": 2.52, "bonded": "C to 1 Mo; H to 3 Mo; O to 1 Mo"}}, "at_the_top": {"bonds_to_the_slab_Å": {"C1–Mo(s)": [2.25], "H4–Mo(s)": [1.81], "O5–Mo(s)": [2.23]}, "own_bonds_Å": {"C1–H2": 1.1, "C1–H3": 1.09, "C1–O5": 1.44, "O5–H6": 0.99}, "bader_charge_e": -0.19, "bader_charges_e": {"C1": 0.23, "H2": 0.07, "H3": 0.08, "H4": -0.09, "O5": -1.05, "H6": 0.57}, "work_function_eV": {"the_layer_alone": 4.72, "with_it": 4.56}, "wavenumbers_cm-1": "961i 124 151 177 300 352 520 687 840 918 1086 1149 1288 1393 1630 2989 3088 3266", "to_the_nearest_spectators_Å": ["H6–Br(l) 2.37", "H3–Br(l) 3.07", "C1–Br(l) 3.36"], "structure_Å": "C1 0.00 0.00 1.95; H2 -0.13 1.06 2.20; H3 0.88 -0.47 2.39; H4 0.50 0.22 0.53; O5 -1.16 -0.78 2.27; H6 -1.93 -0.17 2.45; Mo(s) -0.87 -0.87 0.07; Br(l) -3.22 1.80 2.23; Br(l) 2.65 -2.93 1.96; Br(l) 3.12 1.15 1.46"}}, "doubts": ["The barrier to getting through the layer from the gas has no estimate here, and may be what limits this step."], "run_times": ["a search for a fragment's layers with the learned potential PET-MAD (80 atoms): 1,200 s on 16 vCPUs (AMD EPYC).", "anneals by molecular dynamics, and relaxations with a learned potential, and not DFT (73 atoms): 96 s on one shared H100.", "relaxations with a learned potential, and not DFT (73 atoms): 1 s on one shared H100.", "rev-vdW-DF2 relaxation of a slab in our DFT code, 5 runs (73 atoms): 66 to 156 s each on 16 vCPUs (AMD EPYC, Intel Xeon).", "rev-vdW-DF2 single point on a slab in our DFT code, with a search for lower electronic states, 3 runs (73 to 79 atoms): 28 to 746 s each on 16 vCPUs (AMD EPYC, Intel Xeon).", "a search for a fragment's poses with the learned potential PET-MAD (72 atoms): 202 s on 16 vCPUs (Intel Xeon).", "a search for a step's saddles with the learned potential PET-MAD, 2 runs (72 to 79 atoms): 658 to 852 s each on 16 vCPUs (AMD EPYC, Intel Xeon).", "a search for a fragment's poses among spectators with the learned potential PET-MAD (79 atoms): 609 s on 16 vCPUs (Intel Xeon).", "rev-vdW-DF2 search for a saddle and its ends in our DFT code, with the learned potential PET-MAD choosing the steps (79 atoms): 1,319 s on 16 vCPUs (Intel Xeon).", "r²SCAN+rVV10 single point on a slab in our DFT code, with a search for lower electronic states, 2 runs (73 to 79 atoms): 178 to 336 s each on 16 vCPUs (AMD EPYC).", "optB88-vdW single point on a slab in our DFT code, with a search for lower electronic states, 2 runs (73 to 79 atoms): 58 to 133 s each on 16 vCPUs (AMD EPYC, Intel Xeon).", "RPBE single point on a slab in our DFT code, with a search for lower electronic states, 2 runs (73 to 79 atoms): 43 to 48 s each on 16 vCPUs (AMD EPYC).", "rev-vdW-DF2 force constants of an adsorbate by finite differences in our DFT code (79 atoms): 496 s on 16 vCPUs (AMD EPYC)."]}